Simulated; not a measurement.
{"formula": "Ba3Sr(C2O4)4", "space_group": "P1", "property": "spin–orbit splittings at the band edges", "method": {"name": "r²SCAN with spin–orbit coupling", "program": "dft", "known_error": "In our tests on 11 semiconductors with no atom heavier than tellurium, r²SCAN's split-off energies were typically 5% under the measured ones (in Carrier and Wei, arXiv:cond-mat/0403409), while its gaps are usually too narrow, and its spin splittings have had only one test against measurement (Sakano et al., arXiv:1205.3005)."}, "notes": ["The bands, and so the gap, were made self-consistent with spin–orbit coupling, with no atom moved.", "But for a few atoms, the crystal's cell is nearly 2 copies of a smaller one. The smaller cell's bands and phonon branches are folded into this one's zone, so a gap may be direct, or a state or mode lie at Γ, only by that folding.", "Coordinates of k are in the reciprocal axes of the conventional cell.", "The remaining notes are on the crystal's structure and ground state.", "The gap in r²SCAN is typically 20 to 30% too narrow, by our tests."], "values": {"r²SCAN_gap_without_the_coupling_eV": 3.73, "r²SCAN_gap_with_the_coupling_eV": 3.73, "valence_top_at": "near k = (0.37, −0.38, 0.08)", "conduction_bottom_at": "near k = (0.17, 0.25, −0.08)", "valence_spin_splitting_meV": 3, "conduction_spin_splitting_meV": 0}, "structure": {"cell": {"a": 6.223, "b": 6.96, "c": 10.628, "alpha": 108.88, "beta": 91.35, "gamma": 107.7}, "sites": [["Ba", "1a", 0, 0, 0], ["Ba", "1a", 0.1799, 0.4927, 0.6781], ["Ba", "1a", 0.6821, 0.5054, 0.185], ["Sr", "1a", 0.5057, 0.9982, 0.5067], ["C", "1a", 0.2072, 0.2401, 0.3437], ["C", "1a", 0.2861, 0.7612, 0.1603], ["C", "1a", 0.4074, 0.7582, 0.0325], ["C", "1a", 0.464, 0.2365, 0.8362], ["C", "1a", 0.7194, 0.2521, 0.8383], ["C", "1a", 0.7753, 0.7434, 0.6468], ["C", "1a", 0.9134, 0.768, 0.5286], ["C", "1a", 0.9523, 0.2337, 0.3415], ["O", "1a", 0.088, 0.7693, 0.1547], ["O", "1a", 0.107, 0.748, 0.5318], ["O", "1a", 0.2957, 0.2453, 0.2396], ["O", "1a", 0.3029, 0.7788, 0.9377], ["O", "1a", 0.3027, 0.2411, 0.4494], ["O", "1a", 0.359, 0.2018, 0.7244], ["O", "1a", 0.3836, 0.2604, 0.9451], ["O", "1a", 0.3972, 0.7544, 0.2581], ["O", "1a", 0.5788, 0.7562, 0.6386], ["O", "1a", 0.5993, 0.7351, 0.0334], ["O", "1a", 0.7966, 0.224, 0.7282], ["O", "1a", 0.8148, 0.8035, 0.4383], ["O", "1a", 0.8282, 0.2907, 0.9496], ["O", "1a", 0.8533, 0.2123, 0.231], ["O", "1a", 0.8673, 0.2525, 0.4488], ["O", "1a", 0.8698, 0.7125, 0.7407]], "relaxed_in": "r²SCAN", "starting_structure": "a calculated one from the Alexandria database"}, "ground_state": {"method": "r²SCAN", "program": "dft", "energy_above_hull_meV_per_atom": 85, "magnetic_order": "none"}, "notes_on_the_results": {"notes": ["Without the coupling, neither edge is a threefold level that lies clear of the other bands, so no split-off energy is given.", "Spins at the valence edge: the band's two branches lie 3.2 meV apart. The edge lies 0.168 Å⁻¹ from the zone-boundary point k = (0.5, −0.5, 0), where time reversal makes them meet, and 13 meV higher than the band there. That is more than the splitting, so the edge has been moved by something else, and no linear coefficient describes it.", "Spins at the conduction edge: the band's two branches lie within 1 meV of each other. The edge is a valley away from the k-points at which time reversal makes them meet, so it has no linear coefficient."]}, "run_times": {"this_property": ["r²SCAN+SOC single point with band energies (28 atoms, 24 k-points, with a search for the band edges over many further k-points): 2.9 min on 16 vCPUs (AMD EPYC)."]}}